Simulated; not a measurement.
{"formula": "FeAu2InO6", "space_group": "C2/c", "property": "effective masses", "method": {"name": "r²SCAN+U without spin–orbit coupling or phonons, as the bare bands' conductivity masses, averaged over each edge's carriers at 300 K", "program": "The DFT code and BoltzTraP2 26.3.1", "known_error": "We have no test on magnets, whose masses depend strongly on the functional and the U."}, "notes": ["A carrier's mass is the harmonic mean over directions.", "The distance to the next band is the least at one k-point, among the states within 0.1 eV of the edge.", "Spin–orbit coupling on its heavy atoms can change the masses markedly.", "The moments are held in their order, which a real crystal may have lost at 300 K. Another order, even of nearly the same energy, can halve or double a heavy mass.", "These masses can depend strongly on the U, and with the same U two codes differed by a quarter in one of our tests. Real carriers in such a crystal may hop as small polarons, which are left out.", "Coordinates of k are in the reciprocal axes of the conventional cell.", "The remaining notes are on the crystal's structure and ground state.", "In our tests on oxides, the gap in r²SCAN with a U missed measured ones by 0.5 eV on average, and was about as often too wide as too narrow.", "r²SCAN+U can choose the wrong magnetic order, or give one to a crystal that really has none."], "caution": "Some of these results are doubtful; see the notes after them.", "values": {"electron_mass_mₑ": 1.5, "electron_masses_by_direction_mₑ": {"along b": 0.71, "at 5° from the normal to the bc plane": 2.1, "at 5° from c": 25}, "electron_density_of_states_mass_mₑ": 3.3, "effective_density_of_conduction_states_at_300_K_per_cm3": 1.5e+20, "conduction_bottom_at": "near k = (0, 0, 0.44)", "distance_to_the_next_conduction_band_of_its_spin_eV": 0.19, "hole_mass_mₑ": 2.0, "hole_masses_by_direction_mₑ": {"along b": 1.1, "at 14° from c": 2.5, "at 14° from the normal to the bc plane": 6.3}, "hole_density_of_states_mass_mₑ": 3.5, "effective_density_of_valence_states_at_300_K_per_cm3": 1.6e+20, "valence_top_at": "near k = (0, 0, 0.44)", "distance_to_the_next_valence_band_of_its_spin_eV": 0.0}, "structure": {"cell": {"a": 12.034, "b": 7.229, "c": 5.815, "beta": 106.51}, "sites": [["Fe", "4e", 0, 0.1124, 0.25], ["Au", "8f", 0.2466, 0.3712, 0.2557], ["In", "4e", 0, 0.6308, 0.25], ["O", "8f", 0.0743, 0.3303, 0.131], ["O", "8f", 0.0858, 0.0784, 0.6153], ["O", "8f", 0.185, 0.3769, 0.7635]], "relaxed_in": "r²SCAN+U (U = 2.5 eV on Fe)", "starting_structure": "a calculated one from the Alexandria database"}, "ground_state": {"method": "r²SCAN+U", "program": "dft", "energy_above_hull_meV_per_atom": 70, "magnetic_order": "antiferromagnetic"}, "notes_on_the_results": {"notes": ["The gap of these bands, 1.19 eV, is well under HSE06's, 2.31, but HSE06 can overstate the gaps of such compounds, so either may be the nearer."]}, "run_times": {"this_property": ["r²SCAN+U single point with band energies, 6 runs (20 atoms, 150 k-points, spin-polarised): from 25 s (bands at 1 k-point) to 2.0 min (bands at 320 k-points) on 16 vCPUs (AMD EPYC), summing to 7.5 min.", "BoltzTraP2, band interpolation and Boltzmann transport (20 atoms, 10 bands, 566 irreducible k-points): 8 s on 4 vCPUs (AMD EPYC).", "Together these used 2.0 vCPU-hours."]}}